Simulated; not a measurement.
{"formula": "Cs2PdCl2F4", "space_group": "I4/mmm", "property": "relaxed structure and formation energy", "method": {"name": "r²SCAN", "program": "dft", "known_error": "On oxides and halides in our tests, it missed measured formation enthalpies by 0.07 eV per atom and volumes by 1% on average. Its competing phases and elements may have used any of our builds. Put on one zero, their energies agreed within 0.13 meV per atom in nine of ten, but about one magnetic run in fifty ended in another state."}, "notes": ["The hull is built from a list of measured and predicted phases of these elements, in the same method. Most of those were relaxed by a learned potential and then loosely by DFT, which in a few left the potential's cell as it was.", "In our tests the cohesive energies of 22 transition metals missed by 0.4 eV per atom on average, and a compound carries its elements' errors in proportion.", "The formation energy is relative to bcc Cs, fcc Pd (ferromagnetic in r²SCAN, unlike the real metal; the moments lower that metal by about 10 meV per Pd atom), Cl₂ molecules and F₂ molecules.", "Our list of phases has no other structure of this formula, so none was compared.", "In our tests on compounds of Rh, Ir, Pd, Pt or Au with oxygen or a halogen, the gap in r²SCAN was typically 30 to 50% narrower than HSE06's, which may itself be too wide."], "values": {"formation_energy_eV_per_atom": -2.037, "energy_above_hull_meV_per_atom": 21, "cohesive_energy_eV_per_atom": 3.32, "band_gap_eV": 1.83, "gap_is_direct": true, "least_direct_gap_eV": 1.83, "density_g_per_cm3": 4.22, "volume_Å3_per_atom": 22.69, "magnetic_order": "none", "dimensions_of_bonding": 3, "is_polar": false, "nearest_neighbours_Å": {"Pd–F": 1.93, "Pd–Cl": 2.31, "Cs–F": 3.28}, "neighbours": {"Cs": "8 F at 3.28 Å and 4 Cl at 3.53 Å [distorted CsF₈Cl₄ cuboctahedron]", "Pd": "4 F at 1.93 Å and 2 Cl at 2.31 Å [PdF₄Cl₂ octahedron]", "Cl": "1 Pd at 2.31 Å and 4 Cs at 3.53 Å", "F": "1 Pd at 1.93 Å and 4 Cs at 3.28 Å"}, "lowest_mixture_of_other_formulas": [{"formula": "Cs2PdF6", "space_group": "Fm-3m", "share_of_atoms": 0.667, "formation_energy_eV_per_atom": -2.358, "structure_is_from": "the Materials Project"}, {"formula": "Cs2PdCl6", "space_group": "Fm-3m", "share_of_atoms": 0.333, "formation_energy_eV_per_atom": -1.459, "structure_is_from": "the Materials Project"}], "energy_above_that_mixture_meV_per_atom": 21}, "structure": {"cell": {"a": 7.044, "c": 8.231}, "sites": [["Cs", "4d", 0, 0.5, 0.25], ["Pd", "2a", 0, 0, 0], ["Cl", "4e", 0, 0, 0.2812], ["F", "8h", 0.194, 0.194, 0]], "relaxed_in": "r²SCAN", "before_relaxation": {"source": "a calculated one, made by putting other elements into a structure from the Materials Project or the Crystallography Open Database and relaxing it with the learned potential PET-OMat", "space_group": "I4/mmm", "cell": {"a": 7.167, "c": 8.63}, "sites": [["Cs", "4d", 0, 0.5, 0.25], ["Pd", "2a", 0, 0, 0], ["Cl", "4e", 0, 0, 0.2695], ["F", "8h", 0.193, 0.193, 0]]}}, "notes_on_the_results": {"notes": ["DFT reaches this structure both by itself and after a learned potential has taken the relaxation's first steps. No distortion of lower symmetry was looked for, except any that an order of spins or orbitals brings, so the crystal may be unstable against one.", "No moments survive from a start with parallel spins.", "The band gap is direct, at the zone-boundary point k = (0, 0, 1). Here k is in the reciprocal axes of the conventional cell."]}, "run_times": {"relaxation_and_ground_state": ["r²SCAN single point, 3 runs (9 atoms): from 10 s (192 k-points) to 25 s (75 k-points, spin-polarised) on 4 vCPUs (Intel Xeon), summing to 57 s.", "r²SCAN relaxation, 2 runs (9 atoms, 6 steps): 12 s (3×3×3 k-mesh) and 15 s (75 k-points) on 4 vCPUs (Intel Xeon).", "r²SCAN single point with band energies, 2 runs (9 atoms, 75 k-points): 12 s (bands at 19 k-points) and 16 s (bands at 59 k-points) on 4 vCPUs (Intel Xeon).", "Together these used 7.5 vCPU-minutes."]}}